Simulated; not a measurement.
{"formula": "BiO(NO3)", "space_group": "Pcca", "property": "point defect", "of": {"defect": "Sn on Bi's site"}, "method": {"name": "r²SCAN+rVV10 supercell at one k-point, searched from several starting structures in PBEsol, corrected for its size, and set against HSE06's band edges", "program": "VASP 6.6.1, with our DFT code for the band edges and the permittivity, and pydefect 0.10.1 for the correction"}, "notes": ["Charges from +1 to −1 were calculated, in a supercell of 96 atoms whose images lie 11.3 Å apart. There, at one mean-value k-point, away from Γ, VASP relaxed nine defect structures with PBEsol, and then, with r²SCAN+rVV10, the best at each charge that the defect held. A relaxation stops, often at its first step in the second functional, once it is predicted to gain under 4 meV more in the first or 8 meV in the second, and that gain is counted. One that runs out of steps may have up to 50 meV left. The size correction (after Kumagai and Oba) uses a static permittivity of 11 to 44 by axis.", "Only the nearest neighbours are listed, so longer bonds may be left out.", "The remaining notes are on the crystal's structure and ground state.", "Without spin–orbit coupling, a wide gap in r²SCAN+rVV10 of an oxide of Bi is typically within about 10% of the measured edge of absorption.", "With spin–orbit coupling a gap in r²SCAN+rVV10 is usually too narrow, so it needn't be nearer the real one than the gap without."], "caution": "Some of these results are doubtful; see the notes after them.", "structure": {"cell": {"a": 5.63, "b": 9.223, "c": 5.646}, "sites": [["Bi", "4c", 0, 0.1321, 0.25], ["N", "4c", 0, 0.6366, 0.25], ["O", "4c", 0, 0.5067, 0.25], ["O", "4d", 0.25, 0, 0.0141], ["O", "8f", 0.1351, 0.2896, 0.8878]], "relaxed_in": "r²SCAN+rVV10", "starting_structure": "a guess, made by putting other elements into another crystal's structure, and relaxing or resizing it with learned potentials"}, "values": {"stable_charges": null, "transition_levels": null, "formation_energy_with_fermi_level_at_valence_band_top_eV": null, "formation_energy_with_fermi_level_in_mid_gap_eV": null}, "ground_state": {"method": "r²SCAN+rVV10", "program": "our DFT code", "energy_above_hull_meV_per_atom": 0, "magnetic_order": "none"}, "notes_on_the_results": {"notes": ["The band edges are HSE06's, by our DFT code, 4.1 eV apart. Aligned by the mean electrostatic potential, HSE06's valence-band top lies 0.66 eV below r²SCAN+rVV10's, and its conduction-band bottom 0.40 eV above r²SCAN+rVV10's, whose gap is 3.03 eV with the supercell's settings. These values leave out spin–orbit coupling, which narrows the ground state's gap by 0.60 eV. Unless it is said below, a deep level stays put while those edges move, so its depth changes by that edge's shift.", "The defect's levels aren't settled, since at a charge of 0 a run didn't finish or didn't settle.", "The study goes on without counting those runs of the defect, so none of the numbers below is settled. As the Fermi level rises through the gap, the defect's charge goes from +1 to −1. (+1/−1) lies 2.33 eV above the valence-band top and 1.76 eV below the conduction-band bottom. It takes more than one electron at once, but there the charge 0 lies 0.05 eV higher, so near that a negative U isn't shown. A missing state could only deepen the acceptor level.", "At a charge of −1, it has 8 O at 2.33 to 2.73 Å, where Bi had 8 O at 2.29 to 2.63 Å. At a charge of +1, it has 8 O at 2.09 to 2.44 Å, where Bi had 8 O at 2.29 to 2.63 Å.", "Formation energy, not settled: 2.86 eV with the Fermi level in mid-gap (0.81 eV at the valence-band top and 1.38 eV at the conduction-band bottom), with chemical potentials, counted from the elements at 0 K, of −5.62 eV for Sn and −3.24 eV for Bi, in equilibrium with N₂ gas at 1000 K and 1 bar, solid Bi₅O₇(NO₃) from the Materials Project and solid Bi₂Sn₂O₇ from OQMD. By these energies the crystal can't form from N₂ and O₂ at 1000 K and 1 bar (−1.03 eV for N and −1.10 eV for O), so the growth that needs the least of those gases is taken, whether or not it is the best.", "At a charge of −1 the defect can capture a hole from the valence-band top, which frees 2.28 eV. Its luminescence isn't settled, since its levels aren't, so these numbers are only for information. The atoms then move, by 3.7 amu^½ Å in mass-weighted distance, and give 1.08 eV to phonons, so the emission peaks at 1.20 eV. Of that relaxation, 0.33 eV is the correction for the cell's size, mostly for the ions' polarisation beyond it. The motion and its forces are only those within the cell. By the forces that set off that motion, the phonons' mean energy is 54 meV, and so the Huang–Rhys factor is 20. That makes the band 0.57 eV wide at half its height in the cold, and 0.64 eV at 300 K. The two states' parabolas cross 0.33 eV up, which is the classical barrier to capture without light. Any error in HSE06's gap passes into these energies. This capture is at the level (0/−1), 2.28 eV above the valence-band top and 1.82 eV below the conduction-band bottom. That isn't among the levels above, since the state at a charge of 0 misses being stable by 0.05 eV where it comes nearest. In that state, with one unpaired electron and 47% of the atoms' spin on one Sn, it has 8 O at 2.14 to 2.70 Å, where Bi had 8 O at 2.29 to 2.63 Å.", "At a charge of 0 at least one starting structure didn't settle, or rearranged the whole cell, and is left out."], "on_the_method": {"known_error": "Twenty donors' levels were 0.15 eV from measured ones on average, but the seven deeper than 0.1 eV were 0.4 off and the worst 1.4; formation energies were 0.5 eV off for Schottky and Frenkel pairs, nearly all in halides, and a like calculation of neutral oxygen vacancies was 0.8 eV off."}}, "run_times": {"this_property": ["Our DFT code, r²SCAN single point (24 atoms, 36 k-points): 14 s on 4 vCPUs (AMD EPYC).", "Our DFT code, r²SCAN single point (24 atoms, 150 k-points): 9 s on 16 vCPUs (AMD EPYC).", "Our DFT code, r²SCAN single point with band energies, 3 runs (24 atoms, 36 k-points): from 8 s (bands at 50 k-points) to 10 s (bands at 44 k-points) on 16 vCPUs (AMD EPYC), summing to 28 s.", "Our DFT code, HSE06 single point with band energies, 2 runs (24 atoms, 18 k-points): 50 s (bands at 1 k-point) and 61 s (bands at 3 k-points) on 16 vCPUs (Intel Xeon).", "Our DFT code, r²SCAN single point with band energies (24 atoms, 64 k-points, bands at 4 k-points): 25 s on 4 vCPUs (Intel Xeon).", "Our DFT code, r²SCAN DFPT Γ-point phonons, permittivity and Born charges with their ground state (24 atoms, 36 k-points, further k-points of its own for the field's response): 1.8 min on 16 vCPUs (Intel Xeon).", "Our DFT code, r²SCAN DFPT Γ-point phonons with their ground state (24 atoms, 120 k-points): 2.4 min on 16 vCPUs (Intel Xeon).", "pydefect, finite-size charge corrections, 10 runs: 2 to 4 s each on 4 vCPUs, summing to 30 s.", "Its runs, timed or not, include those on the perfect crystal, and any on an element, but not those behind its hull of competing phases."]}}